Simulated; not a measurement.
{"formula": "TmBi2O4Cl", "space_group": "P4/mmm", "property": "band gap", "method": {"name": "HSE06, without phonons or spin–orbit coupling, but for the values that name the coupling", "program": "our DFT code", "known_error": "In our tests on 56 compounds of Tl, Pb or Bi, HSE06 without spin–orbit coupling missed the measured gap by 0.5 eV on average, and was usually too wide."}, "notes": ["Real 4f levels can lie within the gap, and absorb light below it.", "In our tests on 16 gaps under 4 eV, HSE06 with the coupling was 0.2 eV narrower than measured on average, and it can be 1 eV narrower in an ionic crystal.", "The remaining notes are on the crystal's structure and ground state.", "Tm is calculated as trivalent, with its 4f electrons held in the core, so their moment and levels are left out. Its PAW file is pslibrary's, regenerated with an added f projector that was set by agreement with VASP.", "The ground state's values with spin–orbit coupling are our DFT code's without it, plus the changes that VASP finds in r²SCAN, since our DFT code can't add it with our PAW files that hold 4f electrons in the core."], "caution": "The crystal's structure or ground state is in some doubt; see the notes after the results.", "structure": {"cell": {"a": 3.83, "c": 8.946}, "sites": [["Tm", "1a", 0, 0, 0], ["Bi", "2h", 0.5, 0.5, 0.2756], ["O", "4i", 0, 0.5, 0.1502], ["Cl", "1b", 0, 0, 0.5]], "relaxed_in": "r²SCAN", "starting_structure": "a measured one from the Crystallography Open Database"}, "values": {"band_gap_eV": 2.47, "gap_type": "indirect", "valence_top_at": "R", "conduction_bottom_at": "Γ", "least_direct_gap_eV": 2.8, "least_direct_gap_at": "Γ", "band_gap_with_spin_orbit_eV": 2.31, "least_direct_gap_with_spin_orbit_eV": 2.65}, "ground_state": {"method": "r²SCAN", "program": "our DFT code", "energy_above_hull_meV_per_atom": 0, "band_gap_eV": 1.94, "band_gap_with_spin_orbit_eV": 1.78, "magnetic_order_without_4f_moments": "none"}, "notes_on_the_results": {"notes": ["The gap with spin–orbit coupling is HSE06's, less the 0.16 eV that the coupling takes from the gap in VASP's r²SCAN on this structure. That is only an estimate, and may be too wide, since VASP's band edges weren't searched for. The least direct gap with it is estimated in the same way. The coupling can't be added in our DFT code, since our PAW files with 4f electrons in the core are only scalar-relativistic.", "The remaining notes are on the crystal's structure and ground state.", "The ground state's band edges weren't searched for again with spin–orbit coupling, so its gap with that may be too wide."]}, "run_times": {"this_property": ["Our DFT code, HSE06 single point with band energies (8 atoms, 72 k-points, bands at 3 k-points): 32 s on 16 vCPUs (AMD EPYC)."]}}